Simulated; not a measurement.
{"formula": "HfTi2O6", "space_group": "C2/m", "property": "infrared spectrum", "method": {"name": "r²SCAN, from the harmonic vibrations at Γ and the Born charges", "program": "dft", "known_error": "In our tests of r²SCAN on 200 measured infrared and Raman lines of 41 crystals, half of the frequencies were within 1.6% and nine in ten within 7%, soft ones worst, but no intensity was compared with a measurement."}, "notes": ["By symmetry, the optical modes are 8Ag + 4Bg, seen in Raman spectra alone; and 4Au + 8Bu, seen in infrared spectra alone.", "Only a few kinds of bond are examined in naming a mode's motion, so it may also stretch others.", "The lines are at their harmonic, transverse frequencies, and a negative one is imaginary. Stability away from Γ wasn't calculated. Intensities are areas, averaged over directions and for a mole of the formula as it's written. A relative one has the largest as 100, and is null where symmetry forbids the line. Brackets give the direction of the field that is absorbed. Only the main shares of the kinetic energy are given.", "The values leave out spin–orbit coupling.", "The remaining notes are on the crystal's structure and ground state.", "In a wide-gap oxide of Ti, V, Nb, Ta, Mo or W, the gap in r²SCAN is typically 0 to 15% below the measured edge of absorption, by our tests."], "caution": "Some of these results are doubtful; see the notes after them.", "values": {"infrared_active_lines": 12, "strongest_line_cm-1": null, "as_calculated_for_the_unstable_structure": {"strongest_line_cm-1": 583, "its_intensity_km_per_mol": 2537, "total_intensity_km_per_mol": 15674, "highest_polar_longitudinal_frequency_cm-1": 875, "lines": [{"frequency_cm-1": -100, "symmetry": "Bu (⊥ b)", "relative_intensity": 36, "raman_active": false, "kinetic_energy": "O 51%, Hf 42%"}, {"frequency_cm-1": 76, "symmetry": "Au (∥ b)", "relative_intensity": 8, "raman_active": false, "kinetic_energy": "Hf 51%, Ti 30%, O 19%"}, {"frequency_cm-1": 178, "symmetry": "Ag", "relative_intensity": null, "raman_active": true, "kinetic_energy": "O 74%, Ti 26%"}, {"frequency_cm-1": 194, "symmetry": "Bg", "relative_intensity": null, "raman_active": true, "kinetic_energy": "Ti 88%"}, {"frequency_cm-1": 210, "symmetry": "Bu (⊥ b)", "relative_intensity": 18, "raman_active": false, "kinetic_energy": "O 46%, Hf 37%, Ti 17%"}, {"frequency_cm-1": 239, "symmetry": "Bg", "relative_intensity": null, "raman_active": true, "kinetic_energy": "O 93%"}, {"frequency_cm-1": 239, "symmetry": "Bu (⊥ b)", "relative_intensity": 54, "raman_active": false, "kinetic_energy": "O 86%"}, {"frequency_cm-1": 240, "symmetry": "Ag", "relative_intensity": null, "raman_active": true, "kinetic_energy": "O 52%, Ti 48%"}, {"frequency_cm-1": 267, "symmetry": "Au (∥ b)", "relative_intensity": 72, "raman_active": false, "kinetic_energy": "O 69%, Ti 31%"}, {"frequency_cm-1": 319, "symmetry": "Bu (⊥ b)", "relative_intensity": 52, "raman_active": false, "kinetic_energy": "O 52%, Ti 40%", "motion": "stretches Ti–O"}, {"frequency_cm-1": 331, "symmetry": "Ag", "relative_intensity": null, "raman_active": true, "kinetic_energy": "O 56%, Ti 44%", "motion": "stretches Ti–O"}, {"frequency_cm-1": 336, "symmetry": "Au (∥ b)", "relative_intensity": 70, "raman_active": false, "kinetic_energy": "O 95%"}, {"frequency_cm-1": 376, "symmetry": "Ag", "relative_intensity": null, "raman_active": true, "kinetic_energy": "O 71%, Ti 29%"}, {"frequency_cm-1": 387, "symmetry": "Bu (⊥ b)", "relative_intensity": 8, "raman_active": false, "kinetic_energy": "O 75%, Ti 17%"}, {"frequency_cm-1": 417, "symmetry": "Bu (⊥ b)", "relative_intensity": 87, "raman_active": false, "kinetic_energy": "Ti 50%, O 48%", "motion": "stretches Ti–O"}, {"frequency_cm-1": 426, "symmetry": "Bg", "relative_intensity": null, "raman_active": true, "kinetic_energy": "O 99%"}, {"frequency_cm-1": 497, "symmetry": "Ag", "relative_intensity": null, "raman_active": true, "kinetic_energy": "O 96%"}, {"frequency_cm-1": 505, "symmetry": "Ag", "relative_intensity": null, "raman_active": true, "kinetic_energy": "O 63%, Ti 37%"}, {"frequency_cm-1": 567, "symmetry": "Bu (⊥ b)", "relative_intensity": 78, "raman_active": false, "kinetic_energy": "O 91%", "motion": "stretches Ti–O"}, {"frequency_cm-1": 583, "symmetry": "Au (∥ b)", "relative_intensity": 100, "raman_active": false, "kinetic_energy": "O 91%", "motion": "stretches Ti–O"}, {"frequency_cm-1": 657, "symmetry": "Bu (⊥ b)", "relative_intensity": 35, "raman_active": false, "kinetic_energy": "O 97%", "motion": "stretches Ti–O"}, {"frequency_cm-1": 671, "symmetry": "Ag", "relative_intensity": null, "raman_active": true, "kinetic_energy": "O 90%", "motion": "stretches Ti–O"}, {"frequency_cm-1": 711, "symmetry": "Bg", "relative_intensity": null, "raman_active": true, "kinetic_energy": "O 97%", "motion": "stretches Ti–O"}, {"frequency_cm-1": 809, "symmetry": "Ag", "relative_intensity": null, "raman_active": true, "kinetic_energy": "O 96%", "motion": "stretches Ti–O"}]}}, "structure": {"cell": {"a": 9.82, "b": 3.623, "c": 6.628, "beta": 118.74}, "sites": [["Hf", "2a", 0, 0, 0], ["Ti", "4i", 0.1775, 0, 0.6224], ["O", "4i", 0.0216, 0, 0.704], ["O", "4i", 0.2775, 0, 0.3984], ["O", "4i", 0.3585, 0, 0.9076]], "relaxed_in": "r²SCAN", "starting_structure": "a calculated one from the Alexandria database"}, "ground_state": {"method": "r²SCAN", "program": "dft", "energy_above_hull_meV_per_atom": 62, "magnetic_order": "none"}, "notes_on_the_results": {"notes": ["The second strongest line, at 417 cm⁻¹, is 87% as strong as the strongest, so a small error could make them change places. No line or strength counts as a value, since the structure is unstable.", "The Born charges, as means over directions and each element's atoms, are 6.05 for Hf, 5.57 for Ti and −2.87 for O. A line's dipole needn't follow from the mean Born charges, since their principal values run from −5.14 to −1.09 for O.", "An imaginary frequency means that in r²SCAN the crystal would distort along that vibration. Moving the atoms along the vibration at 100i cm⁻¹ would lower the space group to Cm."]}, "run_times": {"this_property": ["r²SCAN DFPT Γ-point phonons, permittivity and Born charges with their ground state (9 atoms, 108 k-points, further k-points of its own for the field's response): 47 s on 4 vCPUs (Intel Xeon 6975P-C)."]}}